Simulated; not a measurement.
{"formula": "Zr5Te6", "space_group": "P-3m1", "property": "surface energy and work function", "of": {"face": "(1 1 -2 0)", "terminations": ["Zr2Te4 (out of Zr3Te6), with Zr at 1.61 Å beneath it as cut", "ZrTe2 (out of Zr3Te6), with Zr at 1.61 Å beneath it as cut"]}, "method": {"name": "r²SCAN+rVV10 on a slab", "program": "dft", "known_error": "In our r²SCAN tests, work functions were 0.2 eV too low on average and up to 0.7 (37 faces of 16 crystals), and five elements' mean surface energies within 21% of measurement; compounds' are untested."}, "notes": ["The surface stress is rough: in our test on one face of a metal, it went from 0.8 to 1.9 N/m with the mesh and the thickness.", "The cut shares one plane's atoms unevenly between the two sides, and a face that ends in a whole plane can have very different values.", "The cut breaks 12.4 Zr–Te (2.84 to 3.05 Å) and 8.3 Zr–Zr (3.21 to 3.76 Å) bonds per nm², for the two new faces together.", "The slab's two sides differ, so its energy and stress are their means, and any pair of numbers is in the order of the terminations.", "The slab is bare and stoichiometric. A learned potential (PET-OMat) chose its cut and starting positions, from which r²SCAN+rVV10 relaxed it, with its middle held. A reconstruction may have been missed, and no other thickness was tried.", "The values leave out spin–orbit coupling."], "structure": {"cell": {"a": 11.764, "c": 7.111}, "sites": [["Zr", "1a", 0, 0, 0], ["Zr", "2d", "1/3", "2/3", 0.4888], ["Zr", "6g", 0.2976, 0, 0], ["Zr", "6h", 0.3634, 0, 0.5], ["Te", "6i", 0.1068, 0.8932, 0.2898], ["Te", "6i", 0.2244, 0.7756, 0.7546], ["Te", "6i", 0.441, 0.559, 0.2083]], "relaxed_in": "r²SCAN+rVV10", "starting_structure": "a calculated one from the Materials Project", "slab": {"atoms": 66, "thickness_A": 11.8, "surface_cell": {"a": 7.11, "b": 20.38, "gamma": 90.0}}}, "values": {"mean_surface_energy_J_per_m2": 1.02, "work_function_eV": [4.29, 3.96], "mean_tensile_surface_stress_averaged_over_directions_N_per_m": 0.6, "outer_atoms_move_out_from_slab_middle_A": [{"Te": {"least": 0.07, "greatest": 0.22}, "Zr": -0.47}, {"Te": 0.1, "Zr": -0.52}]}, "ground_state": {"method": "r²SCAN+rVV10", "program": "dft", "energy_above_hull_meV_per_atom": 21, "magnetic_order": "none"}, "notes_on_the_results": {"notes": ["Another cut of this face gives 1.01 J/m², as the mean of its two sides."]}, "run_times": {"this_property": ["The learned potential PET-OMat, first guess at the structure, which DFT may not use (33 atoms): 11 s on 4 vCPUs (AMD EPYC).", "The learned potential PET-OMat, screening and relaxations of candidate slabs, 4 runs: from 56 s (at most 112 atoms, 1 face) to 4.1 min (at most 141 atoms, 3 faces) on 16 vCPUs, summing to 8.9 min.", "r²SCAN+rVV10 relaxation in a fixed cell, 4 runs (66 atoms, cell with vacuum): from 1.7 min (16 k-points, 6 steps) to 3.8 min (12 k-points, 6 steps) on 16 vCPUs (AMD EPYC), summing to 9.6 min.", "r²SCAN+rVV10 single point, 7 runs: from 34 s (33 atoms, 250 k-points) to 3.1 min (66 atoms, 24 k-points, cell with vacuum) on 16 vCPUs (AMD EPYC), summing to 11 min.", "Together these used 7.8 vCPU-hours.", "These runs were for 4 cuts of its faces together."]}}